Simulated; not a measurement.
{"formula": "Sr2Ca2Ni3C5", "space_group": "C2/m", "property": "plasma frequency and Fermi velocity", "method": {"name": "r²SCAN", "program": "The DFT code and BoltzTraP2 26.3.1", "known_error": "In our tests on 28 metals, its plasma frequencies missed the measured ones by 13% in the median and were mostly too high, most of all in the magnets Fe and FeSn, at 1.7 and 2.6 times the measured."}, "notes": ["BoltzTraP2 interpolated the bands from 793 irreducible k-points. The sums over the Fermi surface are at 300 K, without spin–orbit coupling. The plasma frequency is Drude's, unscreened. All electrons are taken to have one mean free path λ, which isn't calculated. Correlations that make electrons heavier are left out."], "structure": {"cell": {"a": 11.267, "b": 3.815, "c": 10.061, "beta": 112.29}, "sites": [["Sr", "4i", 0.0934, 0, 0.3921], ["Ca", "4i", 0.2588, 0, 0.845], ["Ni", "2a", 0, 0, 0], ["Ni", "4i", 0.4502, 0, 0.151], ["C", "2b", 0, 0.5, 0], ["C", "4i", 0.3306, 0, 0.3802], ["C", "4i", 0.3906, 0, 0.2935]], "relaxed_in": "r²SCAN", "starting_structure": "a calculated one, made by putting other elements into a structure from the Materials Project or the Crystallography Open Database and relaxing it with the learned potential PET-OMat"}, "values": {"plasma_frequency_eV": 1.56, "rms_fermi_velocity_1e5_m_per_s": 2.6, "resistivity_times_mean_free_path_1e-16_ohm_m2": 59.0, "lowest_plasma_frequency_eV": 0.95, "highest_plasma_frequency_eV": 1.88, "resistivity_times_mean_free_path_along_best_axis_1e-16_ohm_m2": 38.3, "resistivity_times_mean_free_path_along_worst_axis_1e-16_ohm_m2": 150}, "ground_state": {"method": "r²SCAN", "program": "dft", "energy_above_hull_meV_per_atom": 0, "magnetic_order": "none"}, "notes_on_the_results": {"notes": ["The plasma frequency is 1.88 eV at 13° from c, 1.69 along b and 0.95 at 13° from the normal to the bc plane, with a root mean square of 1.56. On their own k-mesh, these sums have 0.23 states per eV and atom at the Fermi level.", "The resistivity times λ is 38.3 × 10⁻¹⁶ Ω m² along b, 55.4 at 12° from c and 150 at 12° from the normal to the bc plane, with a harmonic mean of 59.0."]}, "run_times": {"this_property": ["r²SCAN single point with band energies, 5 runs (12 atoms, 240 k-points): from 14 s (bands at 112 k-points) to 27 s (bands at 295 k-points) on 16 vCPUs (AMD EPYC), summing to 1.8 min.", "BoltzTraP2, band interpolation and Boltzmann transport, 3 runs (12 atoms, 4 bands): from 2 s (112 irreducible k-points) to 4 s (793 irreducible k-points) on 4 vCPUs (AMD EPYC), summing to 8 s.", "Together these used 30 vCPU-minutes."]}}